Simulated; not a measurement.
{"series": "Loss of X from Zr(OMe)3X as a radical, in the gas", "what_changes": "the ligand X", "about": "These values are gathered from the members' own records, and the series may have further members that aren't given here. A pair of members is compared in the methods that have both. The methods disagree on it if two put it in opposite orders, each by more than any stated margin, and it's otherwise too close to tell if one is within that margin. Signs are counted likewise. A percentage is null where the mean size is within the margin. Agreement between methods doesn't show that they're right.", "quantities": [{"quantity": "the reaction's enthalpy at 298 K, in kJ/mol", "methods_and_checks": ["Single points, in Gaussian bases, on PBE0-D3(BJ) structures, with shared vibrational and spin–orbit terms. CCSD(T) is in a triple-zeta basis, with MP2's correction to quadruple zeta. A member may never have been made. The check that follows covers only the members that are marked as within it. On 30 measured transition metals' bond enthalpies (nearly all to F, Cl or methyl, and none of them to Zr or Hf), ωB97M-V is off by a mean of 18 kJ/mol (4.8%), and passes the marks that were set beforehand."], "members": [{"member": "ZrH(OMe)3 (X = H)", "ωB97M-V": 314.8, "PBE0-D3(BJ)": 298.1, "r²SCAN-D4": 300.1, "ωB97M(2)": 309.0, "CCSD(T)": 311.9}, {"member": "ZrMe(OMe)3 (X = Me)", "ωB97M-V": 301.5, "PBE0-D3(BJ)": 289.9, "r²SCAN-D4": 276.3, "ωB97M(2)": 297.7, "CCSD(T)": 296.0}, {"member": "ZrEt(OMe)3 (X = Et)", "ωB97M-V": 275.6, "PBE0-D3(BJ)": 263.6, "r²SCAN-D4": 250.1, "ωB97M(2)": 274.1, "CCSD(T)": 275.0}, {"member": "Zr(nPr)(OMe)3 (X = nPr, propyl)", "ωB97M-V": 279.0, "PBE0-D3(BJ)": 266.9, "r²SCAN-D4": 253.7, "ωB97M(2)": 278.1, "CCSD(T)": 279.3}, {"member": "Zr(iPr)(OMe)3 (X = iPr, isopropyl)", "ωB97M-V": 258.6, "PBE0-D3(BJ)": 245.7, "r²SCAN-D4": 232.8, "ωB97M(2)": 259.2, "CCSD(T)": 262.1}, {"member": "Zr(iBu)(OMe)3 (X = iBu, isobutyl)", "ωB97M-V": 284.5, "PBE0-D3(BJ)": 271.1, "r²SCAN-D4": 257.6, "ωB97M(2)": 282.5, "CCSD(T)": 283.9}, {"member": "Zr(tBu)(OMe)3 (X = tBu, tert-butyl)", "ωB97M-V": 251.4, "PBE0-D3(BJ)": 236.2, "r²SCAN-D4": 224.2, "ωB97M(2)": 253.3, "CCSD(T)": 257.4}, {"member": "Zr(CF3)(OMe)3 (X = CF3, trifluoromethyl)", "ωB97M-V": 320.2, "PBE0-D3(BJ)": 295.2, "r²SCAN-D4": 290.0, "ωB97M(2)": 313.5, "CCSD(T)": 312.8}, {"member": "Zr(vinyl)(OMe)3 (X = vinyl, vinyl)", "ωB97M-V": 334.1, "PBE0-D3(BJ)": 321.5, "r²SCAN-D4": 308.0, "ωB97M(2)": 333.1, "CCSD(T)": 332.0}, {"member": "ZrPh(OMe)3 (X = Ph)", "ωB97M-V": 342.1, "PBE0-D3(BJ)": 328.1, "r²SCAN-D4": 312.8, "ωB97M(2)": 342.9, "CCSD(T)": 342.1}, {"member": "Zr(SiH3)(OMe)3 (X = SiH3, silyl)", "ωB97M-V": 260.6, "PBE0-D3(BJ)": 252.6, "r²SCAN-D4": 241.0, "ωB97M(2)": 257.5, "CCSD(T)": 258.2}, {"member": "Zr(SiMe3)(OMe)3 (X = SiMe3, trimethylsilyl)", "ωB97M-V": 246.6, "PBE0-D3(BJ)": 234.6, "r²SCAN-D4": 221.9, "ωB97M(2)": 243.2, "CCSD(T)": 246.4}, {"member": "ZrF(OMe)3 (X = F)", "ωB97M-V": 648.1, "PBE0-D3(BJ)": 631.8, "r²SCAN-D4": 641.6, "ωB97M(2)": 642.4, "CCSD(T)": 642.9}, {"member": "ZrCl(OMe)3 (X = Cl)", "ωB97M-V": 504.9, "PBE0-D3(BJ)": 497.5, "r²SCAN-D4": 501.3, "ωB97M(2)": 500.5, "CCSD(T)": 496.4}, {"member": "ZrBr(OMe)3 (X = Br)", "ωB97M-V": 429.8, "PBE0-D3(BJ)": 432.4, "r²SCAN-D4": 436.7, "ωB97M(2)": 437.4, "CCSD(T)": 436.3}, {"member": "ZrI(OMe)3 (X = I)", "ωB97M-V": 349.4, "PBE0-D3(BJ)": 355.6, "r²SCAN-D4": 355.0, "ωB97M(2)": 361.4, "CCSD(T)": 359.6}, {"member": "Zr(NCO)(OMe)3 (X = NCO, isocyanato)", "ωB97M-V": 505.4, "PBE0-D3(BJ)": 499.8, "r²SCAN-D4": 492.7, "ωB97M(2)": 508.6, "CCSD(T)": 505.6}, {"member": "Zr(NH2)(OMe)3 (X = NH2, amido)", "ωB97M-V": 407.6, "PBE0-D3(BJ)": 393.6, "r²SCAN-D4": 385.7, "ωB97M(2)": 405.0, "CCSD(T)": 402.2}, {"member": "Zr(NHMe)(OMe)3 (X = NHMe, methylamido)", "ωB97M-V": 374.0, "PBE0-D3(BJ)": 360.7, "r²SCAN-D4": 351.2, "ωB97M(2)": 374.5, "CCSD(T)": 375.3}, {"member": "Zr(NHtBu)(OMe)3 (X = NHtBu, tert-butylamido)", "ωB97M-V": 387.9, "PBE0-D3(BJ)": 373.4, "r²SCAN-D4": 363.9, "ωB97M(2)": 388.5, "CCSD(T)": 390.0}, {"member": "Zr(NMe2)(OMe)3 (X = NMe2, dimethylamido)", "ωB97M-V": 351.2, "PBE0-D3(BJ)": 338.9, "r²SCAN-D4": 328.5, "ωB97M(2)": 354.2, "CCSD(T)": 356.7}, {"member": "Zr(NEtMe)(OMe)3 (X = NEtMe, ethylmethylamido)", "ωB97M-V": 353.8, "PBE0-D3(BJ)": 340.6, "r²SCAN-D4": 330.2, "ωB97M(2)": 356.6, "CCSD(T)": 360.2}, {"member": "Zr(NEt2)(OMe)3 (X = NEt2, diethylamido)", "ωB97M-V": 351.5, "PBE0-D3(BJ)": 337.9, "r²SCAN-D4": 327.9, "ωB97M(2)": 354.5, "CCSD(T)": 359.0}, {"member": "Zr(NiPr2)(OMe)3 (X = NiPr2, diisopropylamido)", "ωB97M-V": 354.8, "PBE0-D3(BJ)": 340.8, "r²SCAN-D4": 328.6, "ωB97M(2)": 356.6, "CCSD(T)": 360.4}, {"member": "Zr(hmds)(OMe)3 (X = hmds, bis(trimethylsilyl)amido)", "ωB97M-V": 450.2, "PBE0-D3(BJ)": 434.6, "r²SCAN-D4": 422.0, "ωB97M(2)": 452.1, "CCSD(T)": 456.9}, {"member": "Zr(OH)(OMe)3 (X = OH, hydroxo)", "ωB97M-V": 519.5, "PBE0-D3(BJ)": 502.3, "r²SCAN-D4": 502.5, "ωB97M(2)": 517.1, "CCSD(T)": 516.6}, {"member": "Zr(OMe)4 (X = OMe, methoxo)", "ωB97M-V": 464.6, "PBE0-D3(BJ)": 447.0, "r²SCAN-D4": 442.7, "ωB97M(2)": 467.3, "CCSD(T)": 472.2}, {"member": "Zr(OMe)3(OEt) (X = OEt, ethoxo)", "ωB97M-V": 465.4, "PBE0-D3(BJ)": 447.7, "r²SCAN-D4": 443.1, "ωB97M(2)": 469.1, "CCSD(T)": 475.1}, {"member": "Zr(OMe)3(OiPr) (X = OiPr, isopropoxo)", "ωB97M-V": 475.0, "PBE0-D3(BJ)": 457.5, "r²SCAN-D4": 452.3, "ωB97M(2)": 477.7, "CCSD(T)": 482.9}, {"member": "Zr(OMe)3(OtBu) (X = OtBu, tert-butoxo)", "ωB97M-V": 477.9, "PBE0-D3(BJ)": 460.2, "r²SCAN-D4": 454.7, "ωB97M(2)": 480.8, "CCSD(T)": 486.3}, {"member": "Zr(OMe)3(OSiMe3) (X = OSiMe3, trimethylsiloxo)", "ωB97M-V": 547.1, "PBE0-D3(BJ)": 529.4, "r²SCAN-D4": 523.7, "ωB97M(2)": 549.9, "CCSD(T)": 555.5}, {"member": "Zr(OMe)3(SH) (X = SH, sulfanyl)", "ωB97M-V": 381.0, "PBE0-D3(BJ)": 375.7, "r²SCAN-D4": 373.8, "ωB97M(2)": 379.9, "CCSD(T)": 376.9}, {"member": "Zr(OMe)3(SMe) (X = SMe, methanethiolato)", "ωB97M-V": 350.2, "PBE0-D3(BJ)": 343.9, "r²SCAN-D4": 341.7, "ωB97M(2)": 350.6, "CCSD(T)": 350.3}], "agreement": {"margin": 4.0, "all methods": {"on_each_member's_sign": {"agree": 33, "disagree": 0}, "on_each_pair's_order": {"agree": 498, "disagree": 10, "too_close_to_tell": 20}}, "PBE0-D3(BJ) against ωB97M-V": {"on_each_member's_sign": {"agree": 33, "disagree": 0}, "on_each_pair's_order": {"agree": 503, "disagree": 2, "too_close_to_tell": 23}, "mean_difference": -12.5, "mean_absolute_difference_as_percent_of_the_mean_size": 3.4, "mean_absolute_difference_in_changes_between_members_as_percent_of_their_mean_size": 5.5}, "r²SCAN-D4 against ωB97M-V": {"on_each_member's_sign": {"agree": 33, "disagree": 0}, "on_each_pair's_order": {"agree": 501, "disagree": 6, "too_close_to_tell": 21}, "mean_difference": -19.7, "mean_absolute_difference_as_percent_of_the_mean_size": 5.3, "mean_absolute_difference_in_changes_between_members_as_percent_of_their_mean_size": 8.7}, "ωB97M(2) against ωB97M-V": {"on_each_member's_sign": {"agree": 33, "disagree": 0}, "on_each_pair's_order": {"agree": 509, "disagree": 2, "too_close_to_tell": 17}, "mean_difference": 0.318, "mean_absolute_difference_as_percent_of_the_mean_size": 0.8, "mean_absolute_difference_in_changes_between_members_as_percent_of_their_mean_size": 3.8}, "CCSD(T) against ωB97M-V": {"on_each_member's_sign": {"agree": 33, "disagree": 0}, "on_each_pair's_order": {"agree": 506, "disagree": 0, "too_close_to_tell": 22}, "mean_difference": 1.7, "mean_absolute_difference_as_percent_of_the_mean_size": 1.2, "mean_absolute_difference_in_changes_between_members_as_percent_of_their_mean_size": 5.6}}}, {"quantity": "the length of the bond that breaks, in Å", "methods_and_checks": ["Relaxed in PBE0-D3(BJ), in the DFT code. On 33 measured gas-phase bond lengths, PBE0-D3(BJ) is off by a mean of 0.009 Å (0.5%), and passes the marks that were set beforehand."], "members": [{"member": "ZrH(OMe)3 (X = H)", "PBE0-D3(BJ)": 1.874}, {"member": "ZrMe(OMe)3 (X = Me)", "PBE0-D3(BJ)": 2.242}, {"member": "ZrEt(OMe)3 (X = Et)", "PBE0-D3(BJ)": 2.242}, {"member": "Zr(nPr)(OMe)3 (X = nPr, propyl)", "PBE0-D3(BJ)": 2.242}, {"member": "Zr(iPr)(OMe)3 (X = iPr, isopropyl)", "PBE0-D3(BJ)": 2.244}, {"member": "Zr(iBu)(OMe)3 (X = iBu, isobutyl)", "PBE0-D3(BJ)": 2.254}, {"member": "Zr(tBu)(OMe)3 (X = tBu, tert-butyl)", "PBE0-D3(BJ)": 2.249}, {"member": "Zr(CF3)(OMe)3 (X = CF3, trifluoromethyl)", "PBE0-D3(BJ)": 2.334}, {"member": "Zr(vinyl)(OMe)3 (X = vinyl, vinyl)", "PBE0-D3(BJ)": 2.239}, {"member": "ZrPh(OMe)3 (X = Ph)", "PBE0-D3(BJ)": 2.247}, {"member": "Zr(SiH3)(OMe)3 (X = SiH3, silyl)", "PBE0-D3(BJ)": 2.775}, {"member": "Zr(SiMe3)(OMe)3 (X = SiMe3, trimethylsilyl)", "PBE0-D3(BJ)": 2.766}, {"member": "ZrF(OMe)3 (X = F)", "PBE0-D3(BJ)": 1.926}, {"member": "ZrCl(OMe)3 (X = Cl)", "PBE0-D3(BJ)": 2.393}, {"member": "ZrBr(OMe)3 (X = Br)", "PBE0-D3(BJ)": 2.55}, {"member": "ZrI(OMe)3 (X = I)", "PBE0-D3(BJ)": 2.777}, {"member": "Zr(NCO)(OMe)3 (X = NCO, isocyanato)", "PBE0-D3(BJ)": 2.078}, {"member": "Zr(NH2)(OMe)3 (X = NH2, amido)", "PBE0-D3(BJ)": 2.052}, {"member": "Zr(NHMe)(OMe)3 (X = NHMe, methylamido)", "PBE0-D3(BJ)": 2.045}, {"member": "Zr(NHtBu)(OMe)3 (X = NHtBu, tert-butylamido)", "PBE0-D3(BJ)": 2.05}, {"member": "Zr(NMe2)(OMe)3 (X = NMe2, dimethylamido)", "PBE0-D3(BJ)": 2.045}, {"member": "Zr(NEtMe)(OMe)3 (X = NEtMe, ethylmethylamido)", "PBE0-D3(BJ)": 2.056}, {"member": "Zr(NEt2)(OMe)3 (X = NEt2, diethylamido)", "PBE0-D3(BJ)": 2.046}, {"member": "Zr(NiPr2)(OMe)3 (X = NiPr2, diisopropylamido)", "PBE0-D3(BJ)": 2.038}, {"member": "Zr(hmds)(OMe)3 (X = hmds, bis(trimethylsilyl)amido)", "PBE0-D3(BJ)": 2.081}, {"member": "Zr(OH)(OMe)3 (X = OH, hydroxo)", "PBE0-D3(BJ)": 1.933}, {"member": "Zr(OMe)4 (X = OMe, methoxo)", "PBE0-D3(BJ)": 1.926}, {"member": "Zr(OMe)3(OEt) (X = OEt, ethoxo)", "PBE0-D3(BJ)": 1.925}, {"member": "Zr(OMe)3(OiPr) (X = OiPr, isopropoxo)", "PBE0-D3(BJ)": 1.925}, {"member": "Zr(OMe)3(OtBu) (X = OtBu, tert-butoxo)", "PBE0-D3(BJ)": 1.923}, {"member": "Zr(OMe)3(OSiMe3) (X = OSiMe3, trimethylsiloxo)", "PBE0-D3(BJ)": 1.947}, {"member": "Zr(OMe)3(SH) (X = SH, sulfanyl)", "PBE0-D3(BJ)": 2.494}, {"member": "Zr(OMe)3(SMe) (X = SMe, methanethiolato)", "PBE0-D3(BJ)": 2.464}]}]}